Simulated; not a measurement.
{"formula": "Tl2NpGeS4", "space_group": "P2/m", "property": "orbital make-up of the electronic states", "method": {"name": "r²SCAN+rVV10, with Löwdin's projections of the states", "program": "our DFT code", "known_error": "In our tests on 61 crystals, our DFT code and VASP agreed within 0.05 eV on a centre and 1 point on a share nine times in ten, but another choice of orbitals often changes a share by 10 to 60% of itself, and typically moves a centre by 0.1 eV, or by 0.3 for an early metal's d and 0.7 for a metal's p."}, "notes": ["Our DFT code projects the states on free atoms' orbitals, made orthogonal by Löwdin's method, and our own script averages over energy, so counts and shares are approximate.", "A shell's centre is the mean energy of the middle 80% of its filled states, over all its element's atoms, and its marks are the means around their 10% and 90% points. Its count includes its share of the bonds, so a formally empty shell has one too.", "Energies are from the valence-band top, and states are counted down to −12 eV, or −17 for Tl 6s, Tl 6p, Np 6d, Ge 4s, Ge 4p and S 3p. A shell may have gaps between its marks, so its centre is a mean and needn't be a level. Weight in a distant band can pull a mark far out, and the centre too.", "In reality the 5f states of Np are much changed by spin–orbit coupling and by correlation, which are left out, so their figures are only a rough guide.", "The shares of the highest filled and the lowest empty state are means over any states that are degenerate with them. Those within 0.3 eV can differ, since a flatter band nearby can outweigh that state.", "The rest of the states lies in shells that aren't named, such as most elements' outer s, or in no orbital, as between the atoms. Most metals' empty p shells aren't projected on, so their neighbours' counts and shares take in part of that weight.", "The d shell of Np is wide enough to take in part of the neighbours' states, so its weight in the filled states can be too high.", "These states are calculated without spin–orbit coupling, which would split Tl 6p.", "The remaining notes are on the crystal's structure and ground state.", "A partly filled 5f shell has several states in r²SCAN, and a calculation can end in one that is up to 0.1 eV per atom above the lowest, with another gap and another ranking of the magnetic orders.", "The ground state's moments on neptunium are the spins alone, without the orbital moments that spin–orbit coupling brings. The real moments on neptunium, and their order, may be quite different, or they may vanish.", "r²SCAN puts the filled 5f levels of neptunium too high and the empty ones too low, so the real gap may be much wider than r²SCAN's.", "r²SCAN+rVV10 can choose the wrong magnetic order, or give one to a crystal that really has none."], "structure": {"cell": {"a": 6.899, "b": 3.996, "c": 7.637, "beta": 106.96}, "sites": [["Tl", "1a", 0, 0, 0], ["Tl", "1e", 0.5, 0.5, 0], ["Np", "1f", 0, 0.5, 0.5], ["Ge", "1g", 0.5, 0, 0.5], ["S", "2m", 0.2321, 0, 0.6973], ["S", "2n", 0.2622, 0.5, 0.3059]], "relaxed_in": "r²SCAN+rVV10", "starting_structure": "a calculated one from the Alexandria database"}, "values": {"filled_shells": {"Tl 6s": {"electrons_per_atom": 1.9, "centre_eV": -4.71, "lower_mark_eV": -6.4, "upper_mark_eV": -1.3}, "Tl 6p": {"electrons_per_atom": 0.9, "centre_eV": null, "lower_mark_eV": null, "upper_mark_eV": -1.6}, "Np 6d": {"electrons_per_atom": 2.3, "centre_eV": null, "lower_mark_eV": null, "upper_mark_eV": -1.2}, "Np 5f": {"electrons_per_atom": 3.9, "centre_eV": -1.2, "lower_mark_eV": -2.5, "upper_mark_eV": -0.6}, "Ge 4s": {"electrons_per_atom": 1.9, "centre_eV": -6.19, "lower_mark_eV": -10.2, "upper_mark_eV": -0.5}, "Ge 4p": {"electrons_per_atom": 1.7, "centre_eV": null, "lower_mark_eV": null, "upper_mark_eV": -2.2}, "S 3p": {"electrons_per_atom": 4.5, "centre_eV": -2.76, "lower_mark_eV": -5.1, "upper_mark_eV": -1.2}}, "shares_within_0.3_eV_of_the_valence_band_top_percent": {"S 3p": 48, "Ge 4s": 17, "Np 5f": 16, "Tl 6s": 6, "Np 6d": 5, "Tl 6p": 3, "Ge 4p": 1, "the rest": 3}, "shares_within_0.3_eV_of_the_conduction_band_bottom_percent": {"Np 5f": 78, "S 3p": 10, "Tl 6p": 5, "Np 6d": 3, "Ge 4p": 1, "the rest": 3}, "shares_of_the_highest_filled_state_percent": {"S 3p": 58, "Ge 4s": 18, "Np 5f": 14, "Tl 6s": 6, "Ge 4p": 1, "the rest": 4}, "shares_of_the_lowest_empty_state_percent": {"Np 5f": 76, "Np 6d": 7, "Tl 6p": 7, "S 3p": 6, "Ge 4p": 1, "Ge 4s": 1, "the rest": 2}}, "ground_state": {"method": "r²SCAN+rVV10", "program": "our DFT code", "energy_above_hull_meV_per_atom": 78, "magnetic_order": "antiferromagnetic"}, "notes_on_the_results": {"notes": ["Part of Tl 6p lies far down, among the s bands, which pull its lower mark down to −12.7 eV, and can pull its centre too, which comes out at −4.88 eV, so neither is given as a value.", "Part of Np 6d lies far down, among the s bands, which pull its lower mark down to −12.9 eV, and can pull its centre too, which comes out at −4.87 eV, so neither is given as a value.", "Part of Ge 4p lies far down, among the s bands, which pull its lower mark down to −12.5 eV, and can pull its centre too, which comes out at −4.55 eV, so neither is given as a value."]}, "run_times": {"this_property": ["Our DFT code, r²SCAN+rVV10 single point with density of states (16 atoms, 96 k-points, 560-point k-mesh for the density of states, spin-polarised): 2.6 min on 16 vCPUs (Intel Xeon)."]}}